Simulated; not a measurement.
{"formula": "Ba6PtAs2", "space_group": "C2/m", "property": "relaxed structure and formation energy", "method": {"name": "r²SCAN+rVV10", "program": "dft", "known_error": "On layered crystals in our tests, it missed measured formation enthalpies by 0.08 eV per atom and volumes by 1.9% on average. Its competing phases and elements may have used any of our builds. Put on one zero, their energies agreed within 0.13 meV per atom in nine of ten, but about one magnetic run in fifty ended in another state."}, "notes": ["A learned potential took the relaxation's first steps, and DFT finished it. No distortion of lower symmetry was looked for, except any that an order of spins or orbitals brings, so the crystal may be unstable against one.", "In our tests the cohesive energies of 22 transition metals missed by 0.4 eV per atom on average, and a compound carries its elements' errors in proportion.", "The states at the Fermi level are averaged over about 0.1 eV.", "A label such as Ba1 counts that element's sites, in the structure's order.", "The formation energy is relative to bcc Ba, fcc Pt and grey As."], "structure": {"cell": {"a": 20.665, "b": 4.685, "c": 9.39, "beta": 104.08}, "sites": [["Ba", "4i", 0.1559, 0, 0.0926], ["Ba", "4i", 0.1728, 0, 0.5731], ["Ba", "4i", 0.4937, 0, 0.7678], ["Pt", "2a", 0, 0, 0], ["As", "4i", 0.3341, 0, 0.6678]], "relaxed_in": "r²SCAN+rVV10", "before_relaxation": {"source": "a calculated one from the Alexandria database", "space_group": "C2/m", "cell": {"a": 20.819, "b": 4.74, "c": 9.623, "beta": 103.8}, "sites": [["Ba", "4i", 0.156, 0, 0.0996], ["Ba", "4i", 0.1722, 0, 0.5708], ["Ba", "4i", 0.4938, 0, 0.7703], ["Pt", "2a", 0, 0, 0], ["As", "4i", 0.3333, 0, 0.6632]]}}, "values": {"formation_energy_eV_per_atom": -0.925, "cohesive_energy_eV_per_atom": 3.77, "band_gap_eV": 0.0, "states_at_fermi_level_per_eV_per_atom": 0.29, "unenhanced_sommerfeld_coefficient_mJ_per_K2_per_mol_of_atoms": 0.69, "density_g_per_cm3": 4.4, "volume_Å3_per_atom": 48.99, "magnetic_order": "antiferromagnetic", "kind_of_order_is_decided_in_this_method": true, "net_moment_μB_per_formula_unit": 0.0, "dimensions_of_bonding": 2, "is_polar": false, "nearest_neighbours_Å": {"Ba–Pt": 3.13, "Ba–As": 3.2}, "neighbours": {"Ba1": "1 Pt at 3.13 Å and 2 As at 3.22 Å", "Ba2": "3 As (1 at 3.23 and 2 at 3.24 Å) [BaAs₃, with angles of 93°]", "Ba3": "2 Pt at 3.18 Å and 1 As at 3.20 Å", "Pt": "6 Ba (2 at 3.13 and 4 at 3.18 Å) [octahedron, angles 85 to 95°]", "As": "6 Ba at 3.20 to 3.24 Å [AsBa₆ octahedron, angles 85 to 94°]"}, "energy_above_hull_meV_per_atom": null}, "notes_on_the_results": {"notes": ["The energy above the hull has no value, since the competing phases weren't searched for spins that no one atom holds, which could lower them too. Nor were the elements, so the formation energy may be too low. The crystal's state without spin lies at least 84 meV per atom above the hull, by our list of measured and predicted phases in the same method, and perhaps much more.", "Through its 2 As, Ba1 shares an edge with 1 Ba, and corners with 8 Ba (Ba–As–Ba 85 to 179°). Through its 3 As, Ba2 shares edges with 3 Ba, and corners with 9 Ba (Ba–As–Ba 93 to 179°). Through its 1 As, Ba3 shares corners with 5 Ba (Ba–As–Ba 85 to 179°). That count leaves out Pt.", "The strongest bonds, judged by their lengths, form layers, and the shortest contact between those is Ba–Ba at 4.97 Å.", "The spin density's absolute value adds up to 1.73 μB per formula unit, and the moments within atomic spheres, without their signs, to 0.09. Before it's relaxed, this state lies 12.3 meV per atom below the one without spin. Another pattern of the spins is too close in energy to rank, so the pattern is in doubt, and with it the bands near the Fermi level. DFT often gives a metal weak moments that the real one lacks, so this one's may not be real.", "The lowest ferrimagnetic state lies 3.2 meV per atom above this one, with the full k-points and before either is relaxed.", "It has no gap, as the valence and conduction bands overlap, by at least 0.37 eV.", "Its bands and formation energy have no values with spin–orbit coupling, since the run with it ended with other moments than the run without, which may or may not be the coupling's doing. Those runs have no gap, with the coupling or without it.", "The calculation leaves out spin–orbit coupling, which would change its few states at the Fermi level."]}, "run_times": {"relaxation_and_ground_state": ["The learned potential PET-MAD, first guess at the structure, which DFT may not use (9 atoms): 14 s on 4 vCPUs (AMD EPYC).", "r²SCAN+rVV10 single point, 2 runs (9 atoms): 20 s (80 k-points, light settings) and 24 s (25 k-points, spin-polarised) on 4 vCPUs (AMD EPYC).", "r²SCAN+rVV10 single point (9 atoms, 80 k-points, spin-polarised, light settings): 18 s on 16 vCPUs (AMD EPYC).", "r²SCAN+rVV10 relaxation, 2 runs (9 atoms): 16 s (240 k-points, 2 steps) and 22 s (96 k-points, 6 steps) on 16 vCPUs (AMD EPYC).", "r²SCAN+rVV10 single point, 20 runs: from 28 s (9 atoms, 48 k-points, spin-polarised, light settings) to 5.7 min (9 atoms, 270 k-points, spin-polarised) on 4 vCPUs (Intel Xeon), summing to 50 min.", "r²SCAN+rVV10 single point (18 atoms, 135 k-points, spin-polarised): 2.7 min on 16 vCPUs (Intel Xeon).", "r²SCAN+rVV10 relaxation, 2 runs (18 atoms, spin-polarised): 1.9 min (54 k-points, 6 steps) and 2.7 min (135 k-points, 2 steps) on 16 vCPUs (Intel Xeon).", "r²SCAN+rVV10 single point with band energies, 3 runs (18 atoms, 135 k-points, spin-polarised): from 1.9 min (bands at 36 k-points) to 4.3 min (bands at 15 k-points) on 16 vCPUs (Intel Xeon), summing to 8.3 min.", "r²SCAN+rVV10 single point with density of states (18 atoms, 24 k-points, 192-point k-mesh for the density of states, spin-polarised): 2.8 min on 16 vCPUs (Intel Xeon).", "r²SCAN+rVV10+SOC single point with density of states (18 atoms, 24 k-points, 192-point k-mesh for the density of states): 40 min on 16 vCPUs (Intel Xeon).", "r²SCAN+rVV10+SOC single point with band energies (18 atoms, 24 k-points, bands at 12 k-points): 37 min on 16 vCPUs (Intel Xeon).", "Together these used 29 vCPU-hours."]}}